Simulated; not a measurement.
{"formula": "Rb3K2IrO6", "space_group": "C2/m", "property": "Bader charges", "method": {"name": "r²SCAN, with Bader's analysis of the density", "program": "our DFT code", "known_error": "In our tests on over 100 crystals, our DFT code's and VASP's mean charges of an element differed by 0.01 e in the median, and by about 0.3 e at most, in perchlorates, where our DFT code's match a calculation with all the electrons."}, "notes": ["A Bader charge is not an oxidation state: in a salt it's usually smaller, and in an alloy it also counts how the atoms share the space.", "Our own script averages the atoms' charges, and gives any maximum of the density on a bond between two like atoms of a non-metal or metalloid to those atoms.", "Electrons between the atoms, as in an electride, count as an atom's unless the density has a maximum there.", "The values leave out spin–orbit coupling.", "The remaining notes are on the crystal's structure and ground state.", "Without a U, r²SCAN can turn an insulating oxide or halide with moments into a metal.", "The magnetic orders were compared without spin–orbit coupling, which is strong on Ir, and can change which is lowest.", "r²SCAN can give a metal moments that are too large, or that the real one lacks, and can choose the wrong order."], "caution": "The crystal's structure or ground state is in some doubt; see the notes after the results.", "values": {"mean_charges_e": {"Rb": 0.83, "K": 0.83, "Ir": 2.38, "O": -1.09}, "mean_basin_volumes_Å3": {"Rb": 24.8, "K": 18.7, "Ir": 10.5, "O": 15.2}}, "structure": {"cell": {"a": 6.421, "b": 10.982, "c": 6.429, "beta": 109.86}, "sites": [["Rb", "2a", 0, 0, 0], ["Rb", "4g", 0, 0.3278, 0], ["K", "4h", 0, 0.166, 0.5], ["Ir", "2d", 0, 0.5, 0.5], ["O", "4i", 0.3178, 0, 0.6859], ["O", "8j", 0.1853, 0.3764, 0.6827]], "relaxed_in": "r²SCAN", "starting_structure": "a calculated one from the Alexandria database"}, "ground_state": {"method": "r²SCAN", "program": "our DFT code", "energy_above_hull_meV_per_atom": 0, "magnetic_order": "ferromagnetic"}, "notes_on_the_results": {"notes": ["The remaining notes are on the crystal's structure and ground state.", "Spin–orbit coupling takes the ground state's density of states at the Fermi level from 0.59 to 0.39 per eV per atom. So large a change may come from a sharp peak, and is then unreliable."]}, "run_times": {"this_property": ["Our DFT code, r²SCAN single point with Bader charges (12 atoms, 8×8×8 k-mesh, spin-polarised): 60 s on 16 vCPUs (AMD EPYC)."]}}